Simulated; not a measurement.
{"formula": "C14H26Cl4Hg2N2O4P2S2", "space_group": "P-1", "property": "effective masses", "method": {"name": "r²SCAN+rVV10 without spin–orbit coupling or phonons, as the bare bands' conductivity masses, averaged over each edge's carriers at 300 K", "program": "The DFT code and BoltzTraP2 26.3.1", "known_error": "We have no test on bands as narrow as its holes', whose masses depend strongly on the functional, and whose real carriers often hop as small polarons, while in our tests the electrons' masses of 12 semiconductors were 8% off HSE06's."}, "notes": ["A carrier's mass is the harmonic mean over directions.", "The distance to the next band is the least at one k-point, among the states within 0.1 eV of the edge.", "A density-of-states mass gives the effective density of states at 300 K, and can lie under the conductivity mass where a band isn't parabolic.", "Values are capped at 50 mₑ. A heavier mass is only rough, and the interpolation's noise can make it far too light.", "Coordinates of k are in the reciprocal axes of the conventional cell.", "The remaining notes are on the crystal's structure and ground state.", "The gap in r²SCAN+rVV10 is typically 20 to 30% too narrow, by our tests."], "structure": {"cell": {"a": 7.448, "b": 7.387, "c": 12.614, "alpha": 100.97, "beta": 102.84, "gamma": 102.72}, "sites": [["N", "2i", 0.25, 0.3829, 0.2819], ["H", "2i", 0.0484, 0.8662, 0.5379], ["H", "2i", 0.0654, 0.8256, 0.1898], ["H", "2i", 0.0281, 0.9373, 0.7364], ["H", "2i", 0.1578, 0.4834, 0.4782], ["H", "2i", 0.2145, 0.0882, 0.6183], ["H", "2i", 0.2506, 0.7089, 0.2008], ["H", "2i", 0.2038, 0.9936, 0.3971], ["H", "2i", 0.2942, 0.8806, 0.5869], ["H", "2i", 0.3045, 0.3182, 0.222], ["H", "2i", 0.2753, 0.9535, 0.7856], ["H", "2i", 0.3761, 0.0395, 0.3217], ["H", "2i", 0.3833, 0.8697, 0.4036], ["H", "2i", 0.3818, 0.5792, 0.6663], ["Hg", "2i", 0.3784, 0.7015, 0.9734], ["C", "2i", 0.1636, 0.7744, 0.2471], ["C", "2i", 0.1475, 0.8902, 0.7152], ["C", "2i", 0.1774, 0.933, 0.6077], ["C", "2i", 0.2886, 0.9285, 0.3491], ["C", "2i", 0.3073, 0.4906, 0.4867], ["C", "2i", 0.3727, 0.4445, 0.3923], ["C", "2i", 0.4338, 0.5451, 0.5934], ["P", "2i", 0.038, 0.4132, 0.2381], ["O", "2i", 0.0426, 0.6273, 0.2839], ["O", "2i", 0.1033, 0.6812, 0.6997], ["S", "2i", 0.0354, 0.6898, 0.9275], ["Cl", "2i", 0.3982, 0.104, 0.1127], ["Cl", "2i", 0.4203, 0.357, 0.8556]], "relaxed_in": "r²SCAN+rVV10", "starting_structure": "a measured one from the Crystallography Open Database"}, "values": {"electron_mass_mₑ": 2.1, "electron_masses_by_direction_mₑ": {"at 8° from [1−10]": 1.1, "at 8° from [110]": 1.9, "normal to the ab plane": 23}, "electron_density_of_states_mass_mₑ": 2.2, "effective_density_of_conduction_states_at_300_K_per_cm3": 8.3e+19, "conduction_bottom_at": "zone-boundary point k = (0, 0, 0.5)", "distance_to_the_next_conduction_band_eV": 0.38, "hole_mass_mₑ": 8.5, "hole_masses_by_direction_mₑ": {"at 3° from [101]": 3.3, "at 23° from a": 28, "at 4° from the normal to the ac plane": "over 50"}, "hole_density_of_states_mass_mₑ": 7.4, "effective_density_of_valence_states_at_300_K_per_cm3": 5e+20, "valence_top_at": "zone-boundary point k = (0, 0, 0.5)", "distance_to_the_next_valence_band_eV": 0.89}, "ground_state": {"method": "r²SCAN+rVV10", "program": "dft", "energy_above_hull_meV_per_atom": 142, "magnetic_order": "none"}, "notes_on_the_results": {"notes": ["Holes, whose edge lies at the zone-boundary point k = (0, 0, 0.5): 3.31 mₑ at 3° from [101], 28.2 at 23° from a and 72 at 4° from the normal to the ac plane, with a harmonic mean of 8.52. Their density-of-states mass, with all bands and valleys, is 7.36 mₑ. At the edge's own wavevector, the next band lies 1.13 eV lower. Among the states within 0.1 eV of the edge, that vertical distance falls to about 0.89 eV.", "The remaining notes are on the crystal's structure and ground state.", "Its volume ends 5% smaller than in the measured structure from which it began. The calculation leaves out thermal and zero-point expansion."]}, "run_times": {"this_property": ["r²SCAN+rVV10 single point with band energies, 5 runs (56 atoms, 18 k-points): from 26 s (bands at 51 k-points) to 71 s (bands at 320 k-points) on 16 vCPUs (AMD EPYC), summing to 4.3 min.", "BoltzTraP2, band interpolation and Boltzmann transport (56 atoms, 3 bands, 496 irreducible k-points): 6 s on 4 vCPUs (AMD EPYC).", "Together these used 69 vCPU-minutes."]}}